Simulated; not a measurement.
{"formula": "In2AlF9", "space_group": "P321", "property": "orbital make-up of the electronic states", "method": {"name": "r²SCAN, with Löwdin's projections of the states", "program": "our DFT code", "known_error": "In our tests on 61 crystals, our DFT code and VASP agreed within 0.05 eV on a centre and 1 point on a share nine times in ten, but another choice of orbitals often changes a share by 10 to 60% of itself, and typically moves a centre by 0.1 eV, or by 0.3 for an early metal's d and 0.7 for a metal's p."}, "notes": ["Our DFT code projects the states on free atoms' orbitals, made orthogonal by Löwdin's method, and our own script averages over energy, so counts and shares are approximate.", "A shell's centre is the mean energy of the middle 80% of its filled states, over all its element's atoms, and its marks are the means around their 10% and 90% points. Its count includes its share of the bonds, so a formally empty shell has one too.", "What a shell has below the lowest energy that is counted, as in the 2s bands of N, O and F, is left out, so its count can be short.", "Energies are from the valence-band top, and states are counted down to −12 eV, or −17 for In 5s. A shell may have gaps between its marks, so its centre is a mean and needn't be a level. Weight in a distant band can pull a mark far out, and the centre too.", "The shares of the highest filled and the lowest empty state are means over any states that are degenerate with them. Those within 0.3 eV can differ, since a flatter band nearby can outweigh that state.", "The rest of the states lies in shells that aren't named, such as most elements' outer s, or in no orbital, as between the atoms.", "These states are calculated without spin–orbit coupling, which would split In 5p.", "The remaining notes are on the crystal's structure and ground state.", "The gap of a halide in r²SCAN is typically 25 to 35% too narrow, by our tests."], "structure": {"cell": {"a": 5.542, "c": 6.933}, "sites": [["In", "2d", "1/3", "2/3", 0.3164], ["Al", "1a", 0, 0, 0], ["F", "3f", 0.5434, 0, 0.5], ["F", "6g", 0.1501, 0.3089, 0.1491]], "relaxed_in": "r²SCAN", "starting_structure": "a calculated one, made by putting other elements into a structure from the Materials Project or the Crystallography Open Database and relaxing it with the learned potential PET-OMat"}, "values": {"filled_shells": {"In 5s": {"electrons_per_atom": 0.4, "centre_eV": -4.56, "lower_mark_eV": -5.6, "upper_mark_eV": -2.9}, "In 5p": {"electrons_per_atom": 0.5, "centre_eV": -2.53, "lower_mark_eV": -4.0, "upper_mark_eV": -1.1}, "Al 3p": {"electrons_per_atom": 0.5, "centre_eV": -2.86, "lower_mark_eV": -4.5, "upper_mark_eV": -1.3}, "F 2p": {"electrons_per_atom": 5.7, "centre_eV": -1.38, "lower_mark_eV": -3.9, "upper_mark_eV": -0.3}}, "shares_within_0.3_eV_of_the_valence_band_top_percent": {"F 2p": 99, "the rest": 1}, "shares_within_0.3_eV_of_the_conduction_band_bottom_percent": {"In 5s": 68, "F 2p": 5, "In 5p": 2, "Al 3p": 1, "the rest": 24}, "shares_of_the_highest_filled_state_percent": {"F 2p": 100}, "shares_of_the_lowest_empty_state_percent": {"In 5s": 71, "F 2p": 3, "the rest": 25}}, "ground_state": {"method": "r²SCAN", "program": "our DFT code", "energy_above_hull_meV_per_atom": 27, "magnetic_order": "none"}, "run_times": {"this_property": ["Our DFT code, r²SCAN single point with density of states (12 atoms, 144 k-points, 1,152-point k-mesh for the density of states): 16 s on 16 vCPUs (AMD EPYC)."]}}